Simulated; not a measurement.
{"formula": "Mg4RhPt3", "space_group": "P4/mmm", "property": "Bader charges", "method": {"name": "r²SCAN, with Bader's analysis of the density", "program": "our DFT code", "known_error": "In our tests on over 100 crystals, our DFT code's and VASP's mean charges of an element differed by 0.01 e in the median, and by about 0.3 e at most, in perchlorates, where our DFT code's match a calculation with all the electrons."}, "notes": ["A Bader charge is not an oxidation state: in a salt it's usually smaller, and in an alloy it also counts how the atoms share the space.", "Our own script averages the atoms' charges, and gives any maximum of the density on a bond between two like atoms of a non-metal or metalloid to those atoms.", "Electrons between the atoms, as in an electride, count as an atom's unless the density has a maximum there.", "The values leave out spin–orbit coupling."], "caution": "The crystal's structure or ground state is in some doubt; see the notes after the results.", "structure": {"cell": {"a": 3.142, "c": 12.316}, "sites": [["Mg", "2g", 0, 0, 0.12], ["Mg", "2g", 0, 0, 0.3733], ["Rh", "1c", 0.5, 0.5, 0], ["Pt", "1d", 0.5, 0.5, 0.5], ["Pt", "2h", 0.5, 0.5, 0.2479]], "relaxed_in": "r²SCAN", "starting_structure": "a calculated one from the Alexandria database"}, "values": {"mean_charges_e": {"Mg": 1.62, "Rh": -1.57, "Pt": -1.63}, "mean_basin_volumes_Å3": {"Mg": 5.0, "Rh": 24.1, "Pt": 25.8}}, "ground_state": {"method": "r²SCAN", "program": "our DFT code", "energy_above_hull_meV_per_atom": 24, "magnetic_order": "none"}, "notes_on_the_results": {"notes": ["The remaining notes are on the crystal's structure and ground state.", "Another structure of this formula, one built by analogy with a form of Mg₄Pt₃Cu, in space group I4/mmm, lies 20 meV per atom below the crystal."]}, "run_times": {"this_property": ["Our DFT code, r²SCAN single point with Bader charges (8 atoms, 726 k-points): 18 s on 4 vCPUs (AMD EPYC)."]}}